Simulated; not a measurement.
{"formula": "Na2PbNpBr8", "space_group": "P2/m", "property": "magnetic ground state among collinear orders", "method": {"name": "r²SCAN+U (U = 1 eV on Np)", "program": "dft", "known_error": "Our tests don't give its error for the magnetic order of a compound of Np or Pu, and it can choose the wrong order, or give one to a crystal that really has none."}, "notes": ["The moments are spins alone, and a site's is that within a sphere whose radius is about 0.4 of its atom's shortest bond.", "A label such as Br2 counts that element's sites, in the structure's order.", "The values with spin–orbit coupling rest on a further run, with no atom moved and the spins started along c. All the others leave it out. A small change in an actinide's spin doesn't show that the coupling matters little.", "The moments on neptunium are the spins alone, without the orbital moment, which opposes the spin and is usually as large or larger. The real moments on neptunium, and their order, may be quite different, or they may vanish."], "caution": "Some of these results are doubtful; see the notes after them.", "structure": {"cell": {"a": 6.679, "b": 8.868, "c": 7.024, "beta": 92.56}, "sites": [["Na", "2i", 0, 0.2411, 0], ["Pb", "1g", 0.5, 0, 0.5], ["Np", "1h", 0.5, 0.5, 0.5], ["Br", "2m", 0.2333, 0, 0.1593], ["Br", "2n", 0.2465, 0.5, 0.177], ["Br", "4o", 0.2688, 0.2737, 0.6557]], "relaxed_in": "r²SCAN+U (U = 1 eV on Np)", "starting_structure": "a calculated one from the Alexandria database"}, "values": {"magnetic_order": "ferromagnetic", "kind_of_order_is_decided_in_this_method": false, "net_moment_μB_per_formula_unit": 3.0, "magnetisation_T": 0.084, "site_moments_μB": {"Np": 3.0, "Br2": -0.03}, "with_spin_orbit": {"sizes_of_spin_moments_μB": {"Np": 2.85}, "net_spin_moment_μB_per_formula_unit": 2.88}, "without_it_on_the_same_k_points": {"sizes_of_spin_moments_μB": {"Np": 3.0}, "net_spin_moment_μB_per_formula_unit": 3.0}, "list_of_orders": [{"order": "spins opposed in none of the Np–Np pairs at 6.68 Å, all at 7.02 Å and all at 8.87 Å", "energy_meV_per_magnetic_atom": -0.4}, {"order": "spins opposed in all of the Np–Np pairs at 6.68 Å, none at 7.02 Å and all at 8.87 Å", "energy_meV_per_magnetic_atom": -0.4}, {"order": "spins opposed in all of the Np–Np pairs at 6.68 Å, all at 7.02 Å and none at 8.87 Å", "energy_meV_per_magnetic_atom": -0.3}, {"order": "spins opposed in all of the Np–Np pairs at 6.68 Å, all at 7.02 Å and all at 8.87 Å", "energy_meV_per_magnetic_atom": -0.2}, {"order": "parallel spins", "energy_meV_per_magnetic_atom": 0}]}, "ground_state": {"method": "r²SCAN+U", "program": "dft", "energy_above_hull_meV_per_atom": 29}, "notes_on_the_results": {"notes": ["By their coarse meshes of k-points, the list's energies can be several meV off.", "The lowest orders that were compared lie within 1 meV per magnetic atom of each other, so in this method the crystal would order only below about 10 K, if at all, unless other pairs of spins couple more strongly.", "The magnetic order is undecided, since the lowest states are too close to rank with confidence. One of them has opposed spins and no net moment, and the values are for another.", "No state is clearly lower than this one, of those found from nine collinear starts. The list's distances and energies, per Np, are from rougher runs with fewer k-points, on the structure relaxed from parallel spins. With the full k-points, and relaxed only where that promised a gain, the best other state lies 0.3 meV per Np lower. That is so slight that parallel spins are shown by convention. In the rougher runs, an opposed order at −0.4 meV per Np has a gap in r²SCAN+U that is 0.06 eV wider than parallel spins'. The list leaves out further states, from −0.1 up.", "The electrons with a U may settle in several states, and this is the lowest that a search found in this cell. A run that starts from free atoms' orbitals, with high parallel spins, ends instead in another insulating state. That lies 15 meV per atom above the lowest state that a search of the orbitals finds, with both on a starting guess that a learned potential had relaxed and DFT hadn't."]}}